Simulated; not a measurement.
{"formula": "Ti3N2", "space_group": "R-3c", "property": "Bader charges", "method": {"name": "r²SCAN, with Bader's analysis of the density", "program": "our DFT code", "known_error": "In our tests on over 100 crystals, our DFT code's and VASP's mean charges of an element differed by 0.01 e in the median, and by about 0.3 e at most, in perchlorates, where our DFT code's match a calculation with all the electrons."}, "notes": ["A Bader charge is not an oxidation state: in a salt it's usually smaller, and in an alloy it also counts how the atoms share the space.", "Our own script averages the atoms' charges, and gives any maximum of the density on a bond between two like atoms of a non-metal or metalloid to those atoms.", "Electrons between the atoms, as in an electride, count as an atom's unless the density has a maximum there."], "structure": {"cell": {"a": 5.17, "c": 14.413}, "sites": [["Ti", "18e", 0.3233, 0, 0.25], ["N", "12c", 0, 0, 0.1595]], "relaxed_in": "r²SCAN", "starting_structure": "a calculated one from the Materials Project"}, "values": {"mean_charges_e": {"Ti": 1.29, "N": -1.93}, "mean_basin_volumes_Å3": {"Ti": 10.8, "N": 11.5}}, "ground_state": {"method": "r²SCAN", "program": "our DFT code", "energy_above_hull_meV_per_atom": 55, "magnetic_order": "none"}, "notes_on_the_results": {"notes": ["The remaining notes are on the crystal's structure and ground state.", "Another structure of this formula, one built by analogy with a form of Hf₃N₂, in space group R-3m, lies 45 meV per atom below the crystal."]}, "run_times": {"this_property": ["Our DFT code, r²SCAN single point with Bader charges (10 atoms, 800 k-points): 19 s on 4 vCPUs (AMD EPYC)."]}}